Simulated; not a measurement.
{"formula": "CoSbSe", "space_group": "P2_13", "property": "spin–orbit splittings at the band edges", "method": {"name": "r²SCAN with spin–orbit coupling", "program": "dft", "known_error": "In our tests on 11 semiconductors with no atom heavier than tellurium, r²SCAN's split-off energies were typically 5% under the measured ones (in Carrier and Wei, arXiv:cond-mat/0403409), while its gaps are usually too narrow, and its spin splittings have had only one test against measurement (Sakano et al., arXiv:1205.3005)."}, "notes": ["The bands, and so the gap, were made self-consistent with spin–orbit coupling, with no atom moved.", "Coordinates of k are in the reciprocal axes of the conventional cell."], "caution": "The crystal's structure or ground state is in some doubt; see the notes after the results.", "structure": {"cell": {"a": 6.006}, "sites": [["Co", "4a", 0.2583, 0.2583, 0.2583], ["Sb", "4a", 0.6218, 0.6218, 0.6218], ["Se", "4a", 0.8751, 0.8751, 0.8751]], "relaxed_in": "r²SCAN", "starting_structure": "a calculated one from the Alexandria database"}, "values": {"r²SCAN_gap_without_the_coupling_eV": 0.71, "r²SCAN_gap_with_the_coupling_eV": 0.66, "valence_top_at": "near k = (0.33, 0.31, 0)", "conduction_bottom_at": "near k = (0.08, 0, 0)", "valence_spin_splitting_meV": 64, "conduction_spin_splitting_meV": 5}, "ground_state": {"method": "r²SCAN", "program": "dft", "energy_above_hull_meV_per_atom": 26, "magnetic_order": "none"}, "notes_on_the_results": {"notes": ["Without the coupling, neither edge is a threefold level that lies clear of the other bands, so no split-off energy is given.", "Spins at the valence edge: the band's two branches lie 64 meV apart. The edge is a valley away from the k-points at which time reversal makes them meet, so it has no linear coefficient.", "Spins at the conduction edge: the band's two branches lie 5.0 meV apart. The edge lies 0.087 Å⁻¹ from Γ, where time reversal makes them meet, and 21 meV lower than the band there. That is more than the splitting, so the edge has been moved by something else, and no linear coefficient describes it.", "The remaining notes are on the crystal's structure and ground state.", "The crystal lies 26 meV per atom above another structure of this formula, one built by analogy with a form of CoSbS, in space group Pmn2_1.", "Without spin–orbit coupling, a narrow gap in r²SCAN of a compound of Sb, Te, Hg or Tl can be too wide as well as too narrow."]}, "run_times": {"this_property": ["r²SCAN+SOC single point with band energies (12 atoms, 5×5×5 k-mesh, with a search for the band edges over many further k-points): 58 s on 16 vCPUs (Intel Xeon)."]}}